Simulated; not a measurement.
{"material": "amorphous AlTaO₄ on Si₃Ge", "family": "amorphous insulators on silicon, germanium and other cubic channels", "design": {"channel": "Si3Ge", "host": "Al", "guest": "Ta", "share": 0.5, "nitrogen": 0}, "what": "one cell of amorphous AlTaO₄", "formula": "Al18Ta18O72", "method": "Quenched from the melt with the learned potential PET-MAD, which also gave the vibrations, and relaxed with its cell in r²SCAN (our DFT code). The gap with vibrations is from one snapshot, so its difference from the gap at rest is noisy. A gap is at Γ. It passes over one filled level for every 20 anions, and up to as many empty ones that are spread over fewer than ten atoms. The optical permittivity is from r²SCAN in VASP.", "check_against_measurements": {"summary": "This method failed its check, against internal photoemission from one group on 12 channels and photoemission from seven groups on silicon. Between channels, a change in the insulator's conduction edge over the channel's valence edge was 0.68 eV off (root mean square), where 0.5 was allowed and predicting no change gives 0.70. A change of insulator was 0.69 eV off for electrons, against 0.64, and 0.87 for holes, against 0.92. Without silica, both were about twice as far off as predicting no change. Against internal photoemission, the conduction edges of insulators other than silica lay 0.5 eV too low on silicon, on average, and 0.5 eV too high on germanium. Barriers for holes were 0.7 eV too high on average, and Al₂O₃'s and HfO₂'s on silicon 0.9 to 2.3 eV too high. Nine of the alloy channels weren't compared, SiGe among them. The channel's gap, which the barrier for electrons subtracts, is unchecked, as are the density, the permittivity and the bonds.", "properties": {}}, "caveats": ["By our own rule, a cell is partly crystallised if its cations' strongest Bragg peak is over half a perfect crystal's. Glassy ones have 0.15 to 0.4 of it, and some lie between.", "The hybrid's gaps of these glasses can miss those of real films by about 2 eV either way. Silica's is 9.9 eV against a measured 8.9 (Afanas'ev and Stesmans, 2000)."], "quench_ps": 14.1, "partly_crystallised": false, "density_g_cm3": 5.511, "optical_permittivity_zz": 3.371, "gap_ev": {"r2scan": 3.947, "hse06": 5.092, "dielectric_dependent_pbe0": 6.317, "dielectric_dependent_pbe0_with_vibrations": 6.122}, "cations": {"Al": {"anions_around": 4.556, "median_bond_angstrom": 1.811}, "Ta": {"anions_around": 5.778, "median_bond_angstrom": 1.979}}, "largest_force_left_ev_angstrom": 0.009, "structure_from_learned_potential": {"lattice_angstrom": [[11.368, 0.0, 0.0], [0.0, 11.368, 0.0], [0.0, 0.0, 11.368]], "sites_fractional": [["Al", 0.2329, 0.3849, 0.2428], ["O", 0.0892, 0.3075, 0.7207], ["O", 0.154, 0.1205, 0.8933], ["Al", 0.7855, 0.6353, 0.7388], ["O", 0.2635, 0.9836, 0.6894], ["O", 0.9653, 0.4193, 0.4448], ["O", 0.5838, 0.1002, 0.0261], ["Ta", 0.0706, 0.2685, 0.8876], ["O", 0.7435, 0.1583, 0.6186], ["O", 0.7457, 0.0424, 0.1476], ["O", 0.9684, 0.1963, 0.5121], ["O", 0.6506, 0.8191, 0.4512], ["O", 0.0231, 0.3944, 0.9955], ["O", 0.5205, 0.2012, 0.7037], ["Ta", 0.6009, 0.1207, 0.5312], ["Al", 0.5186, 0.3609, 0.7025], ["Ta", 0.2783, 0.9532, 0.4994], ["O", 0.3093, 0.2765, 0.3291], ["Al", 0.7602, 0.848, 0.8274], ["Ta", 0.3325, 0.2414, 0.4865], ["O", 0.5502, 0.6432, 0.5484], ["Al", 0.7095, 0.0132, 0.9843], ["Ta", 0.8416, 0.1105, 0.7389], ["O", 0.6206, 0.4198, 0.6011], ["O", 0.4473, 0.0505, 0.8427], ["O", 0.8084, 0.3162, 0.024], ["O", 0.5072, 0.254, 0.4535], ["Ta", 0.0482, 0.7534, 0.8443], ["O", 0.8213, 0.7869, 0.2081], ["O", 0.4016, 0.8431, 0.5248], ["O", 0.8324, 0.9516, 0.7364], ["O", 0.5189, 0.9137, 0.1919], ["Al", 0.4785, 0.8998, 0.8751], ["Al", 0.7571, 0.5156, 0.2362], ["O", 0.9933, 0.7345, 0.0292], ["Ta", 0.9453, 0.3171, 0.1362], ["O", 0.0783, 0.7784, 0.689], ["O", 0.2178, 0.3729, 0.8809], ["O", 0.0168, 0.1811, 0.0466], ["Ta", 0.887, 0.2764, 0.4004], ["Al", 0.0827, 0.0298, 0.0254], ["O", 0.7258, 0.2473, 0.4243], ["Al", 0.3835, 0.096, 0.7083], ["Ta", 0.5789, 0.0643, 0.2008], ["Ta", 0.1153, 0.4934, 0.4773], ["Ta", 0.7938, 0.8052, 0.3777], ["O", 0.0287, 0.0794, 0.6904], ["Al", 0.0393, 0.7772, 0.5394], ["O", 0.3855, 0.3737, 0.5872], ["O", 0.8776, 0.7363, 0.8146], ["Ta", 0.0302, 0.5682, 0.036], ["Ta", 0.5483, 0.8076, 0.6045], ["Al", 0.5504, 0.1761, 0.8839], ["O", 0.0684, 0.9225, 0.8917], ["Ta", 0.7082, 0.4265, 0.9613], ["O", 0.6327, 0.4588, 0.3497], ["O", 0.9194, 0.2316, 0.8321], ["O", 0.4414, 0.2676, 0.9696], ["O", 0.683, 0.7526, 0.7188], ["O", 0.1789, 0.3256, 0.5279], ["O", 0.3209, 0.3663, 0.117], ["O", 0.4145, 0.0869, 0.5439], ["O", 0.9274, 0.1805, 0.2624], ["O", 0.1857, 0.5195, 0.6341], ["O", 0.6292, 0.8997, 0.9026], ["O", 0.8252, 0.9054, 0.9684], ["O", 0.2041, 0.115, 0.4939], ["O", 0.3953, 0.556, 0.9884], ["O", 0.6121, 0.3408, 0.8549], ["O", 0.7679, 0.5333, 0.8553], ["Ta", 0.669, 0.5433, 0.5027], ["O", 0.2089, 0.7264, 0.9028], ["O", 0.5569, 0.2516, 0.2104], ["O", 0.8414, 0.9657, 0.3584], ["O", 0.7193, 0.1159, 0.8587], ["O", 0.2775, 0.2096, 0.6861], ["O", 0.6672, 0.5016, 0.1024], ["O", 0.0372, 0.5825, 0.8704], ["O", 0.8936, 0.7894, 0.5047], ["O", 0.4017, 0.4228, 0.7917], ["O", 0.3058, 0.7607, 0.1791], ["O", 0.0732, 0.6466, 0.4701], ["O", 0.3079, 0.9572, 0.333], ["O", 0.2138, 0.9845, 0.0924], ["O", 0.4634, 0.8199, 0.7447], ["O", 0.7674, 0.619, 0.3588], ["Al", 0.6022, 0.3104, 0.3448], ["Al", 0.1005, 0.1915, 0.5974], ["O", 0.8267, 0.3708, 0.257], ["O", 0.083, 0.3552, 0.2166], ["O", 0.2176, 0.4936, 0.3521], ["O", 0.1377, 0.8804, 0.487], ["Al", 0.3589, 0.4039, 0.9527], ["O", 0.7986, 0.573, 0.6003], ["Al", 0.422, 0.2463, 0.1232], ["Al", 0.8963, 0.8395, 0.088], ["Ta", 0.3113, 0.6903, 0.0252], ["Al", 0.8802, 0.0341, 0.2306], ["O", 0.3998, 0.8366, 0.9948], ["O", 0.1805, 0.5807, 0.0944], ["O", 0.9795, 0.9657, 0.1322], ["O", 0.9034, 0.5227, 0.1353], ["Al", 0.1365, 0.0106, 0.777], ["O", 0.4056, 0.0986, 0.1672], ["O", 0.6038, 0.0647, 0.3699], ["Ta", 0.2527, 0.3847, 0.7045], ["Ta", 0.3416, 0.9264, 0.1741], ["O", 0.5985, 0.9748, 0.6048]]}, "structure_after_r2scan": {"lattice_angstrom": [[11.605, -0.149, -0.061], [-0.149, 11.677, -0.137], [-0.061, -0.137, 10.888]], "sites_fractional": [["Al", 0.2323, 0.3828, 0.2515], ["O", 0.1043, 0.2986, 0.7144], ["O", 0.1477, 0.1203, 0.8946], ["Al", 0.7781, 0.6382, 0.7408], ["O", 0.2607, 0.9803, 0.6885], ["O", 0.9722, 0.4156, 0.4684], ["O", 0.6034, 0.1164, 0.0117], ["Ta", 0.0728, 0.2695, 0.8878], ["O", 0.735, 0.1455, 0.6261], ["O", 0.7447, 0.0435, 0.1488], ["O", 0.9564, 0.1928, 0.5277], ["O", 0.6529, 0.8156, 0.4586], ["O", 0.0284, 0.3977, 0.0011], ["O", 0.5154, 0.1975, 0.7117], ["Ta", 0.5949, 0.11, 0.5414], ["Al", 0.518, 0.356, 0.7024], ["Ta", 0.278, 0.947, 0.4928], ["O", 0.3183, 0.2658, 0.312], ["Al", 0.7582, 0.8538, 0.8142], ["Ta", 0.3341, 0.2299, 0.4831], ["O", 0.5366, 0.6405, 0.5412], ["Al", 0.7203, 0.0168, 0.9801], ["Ta", 0.8621, 0.0999, 0.7231], ["O", 0.6118, 0.4262, 0.6025], ["O", 0.4355, 0.0516, 0.8515], ["O", 0.8184, 0.3204, 0.0223], ["O", 0.5065, 0.2419, 0.4603], ["Ta", 0.0423, 0.7556, 0.8415], ["O", 0.82, 0.7873, 0.2063], ["O", 0.3954, 0.8388, 0.5172], ["O", 0.8321, 0.9455, 0.7101], ["O", 0.5204, 0.9285, 0.1808], ["Al", 0.4794, 0.9064, 0.8737], ["Al", 0.7609, 0.5129, 0.2372], ["O", 0.993, 0.7377, 0.0323], ["Ta", 0.9489, 0.317, 0.1402], ["O", 0.0811, 0.7847, 0.683], ["O", 0.2209, 0.3724, 0.8849], ["O", 0.0185, 0.1854, 0.0522], ["Ta", 0.8848, 0.2834, 0.4137], ["Al", 0.0791, 0.0349, 0.0284], ["O", 0.7288, 0.2637, 0.438], ["Al", 0.3765, 0.091, 0.7099], ["Ta", 0.5808, 0.0757, 0.1931], ["Ta", 0.1234, 0.4895, 0.4827], ["Ta", 0.7932, 0.807, 0.3782], ["O", 0.0372, 0.071, 0.6829], ["Al", 0.0471, 0.7704, 0.5265], ["O", 0.3878, 0.365, 0.5832], ["O", 0.8765, 0.741, 0.805], ["Ta", 0.0237, 0.573, 0.0357], ["Ta", 0.5381, 0.8005, 0.5998], ["Al", 0.5247, 0.1854, 0.8937], ["O", 0.0636, 0.9228, 0.8927], ["Ta", 0.7141, 0.4211, 0.9582], ["O", 0.6335, 0.4527, 0.3479], ["O", 0.933, 0.2434, 0.8138], ["O", 0.4322, 0.2724, 0.9841], ["O", 0.6757, 0.7486, 0.7207], ["O", 0.1848, 0.3157, 0.5151], ["O", 0.3186, 0.3778, 0.1235], ["O", 0.4092, 0.0794, 0.5433], ["O", 0.9188, 0.1847, 0.269], ["O", 0.1949, 0.5106, 0.6413], ["O", 0.6293, 0.9217, 0.8839], ["O", 0.8151, 0.8929, 0.9671], ["O", 0.2031, 0.1085, 0.4859], ["O", 0.3839, 0.563, 0.9919], ["O", 0.6096, 0.3323, 0.8595], ["O", 0.7645, 0.5341, 0.8552], ["Ta", 0.6589, 0.5477, 0.4998], ["O", 0.2015, 0.7305, 0.9004], ["O", 0.5526, 0.2512, 0.2187], ["O", 0.8401, 0.9648, 0.3667], ["O", 0.7929, 0.1017, 0.8741], ["O", 0.2843, 0.2057, 0.6825], ["O", 0.6678, 0.4899, 0.1028], ["O", 0.0267, 0.5877, 0.8639], ["O", 0.9036, 0.7794, 0.494], ["O", 0.4068, 0.4158, 0.798], ["O", 0.3003, 0.7737, 0.1809], ["O", 0.0806, 0.6364, 0.47], ["O", 0.3203, 0.968, 0.3277], ["O", 0.209, 0.9902, 0.0941], ["O", 0.4588, 0.8149, 0.7468], ["O", 0.7541, 0.6222, 0.3561], ["Al", 0.6028, 0.3088, 0.3599], ["Al", 0.1021, 0.186, 0.588], ["O", 0.8382, 0.3775, 0.2653], ["O", 0.0827, 0.3584, 0.2328], ["O", 0.235, 0.4904, 0.3632], ["O", 0.1419, 0.8703, 0.4659], ["Al", 0.3587, 0.4085, 0.9628], ["O", 0.7898, 0.5758, 0.5966], ["Al", 0.4076, 0.2533, 0.1477], ["Al", 0.8966, 0.8409, 0.0859], ["Ta", 0.3025, 0.6937, 0.0259], ["Al", 0.8752, 0.0382, 0.2373], ["O", 0.3939, 0.8443, 0.9923], ["O", 0.1727, 0.5924, 0.0955], ["O", 0.9721, 0.9725, 0.1328], ["O", 0.8984, 0.5334, 0.1371], ["Al", 0.1365, 0.0057, 0.7776], ["O", 0.4112, 0.1006, 0.1492], ["O", 0.6133, 0.0704, 0.3701], ["Ta", 0.26, 0.3764, 0.7048], ["Ta", 0.344, 0.9339, 0.1586], ["O", 0.5834, 0.9679, 0.6099]]}, "run_times": ["r²SCAN and HSE06 on the channel's crystal in our DFT code (8 atoms): 120 s on 16 vCPUs (Intel Xeon).", "melt, quench and vibrations of the glass with PET-MAD, 6 runs (108 atoms): 1,697 to 1,790 s each on 4 vCPUs (AMD EPYC).", "r²SCAN relaxation of the glass in our DFT code, 6 runs (108 atoms): 125 to 575 s each on 16 vCPUs (AMD EPYC).", "levels of the glass in our DFT code, once with HSE06 and twice with dielectric-dependent PBE0, 6 runs (108 atoms): 189 to 618 s each on 16 vCPUs (AMD EPYC, Intel Xeon).", "melt and quench of the insulator on the channel with PET-MAD, 10 runs (224 atoms): 585 to 1,493 s each on 16 vCPUs (AMD EPYC, Intel Xeon).", "r²SCAN relaxation of the stack in our DFT code, 10 runs (224 atoms): 137 to 321 s each on 16 vCPUs (AMD EPYC, Intel Xeon)."]}